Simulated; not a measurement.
{"formula": "Ba2YTaS6", "space_group": "R-3m", "property": "refractive index and optical absorption", "method": {"name": "r²SCAN+rVV10 by independent particles, moved to HSE06's gap, without excitons, local fields, phonons or spin–orbit coupling", "program": "dft", "known_error": "In our tests on 54 crystals with direct gaps over 1.2 eV, it missed the refractive index measured below the gap by 3% on average, while Abbe numbers were about a quarter too high, and absorption near the edge was often only half the measured."}, "notes": ["The onsets share the error of HSE06's gap. In our tests on 150 semiconductors to which it gave 1 to 4 eV, HSE06 missed the measured gap by 0.3 eV on average, and was up to about 1 eV too narrow in ionic ones."], "caution": "The crystal's structure or ground state is in some doubt; see the notes after the results.", "values": {"refractive_index_at_long_wavelengths": 2.76, "electronic_permittivity": 7.61, "refractive_index_at_589_nm": 3.57, "refractive_index_at_589_nm_by_polarisation": {"across c": 3.61, "along c": 3.49}, "birefringence_at_long_wavelengths": 0.01, "birefringence_at_589_nm": 0.128, "abbe_number": null, "onset_of_direct_absorption_at_1_per_μm_eV": 1.44, "onset_above_band_gap_eV": 0.33, "onset_of_direct_absorption_at_10_per_μm_eV": 2.06, "direct_absorption_at_589_nm_per_μm": 12, "efficiency_of_an_ideal_solar_cell_0.5_μm_thick_by_direct_absorption_percent": 23.3}, "structure": {"cell": {"a": 6.977, "c": 37.166}, "sites": [["Ba", "6c", 0, 0, 0.1338], ["Ba", "6c", 0, 0, 0.2993], ["Y", "6c", 0, 0, 0.4137], ["Ta", "3a", 0, 0, 0], ["Ta", "3b", 0, 0, 0.5], ["S", "18h", 0.1616, 0.8384, 0.0379], ["S", "18h", 0.1665, 0.8335, 0.4616]], "relaxed_in": "r²SCAN+rVV10", "starting_structure": "a calculated one from the Alexandria database"}, "ground_state": {"method": "r²SCAN+rVV10", "program": "dft", "energy_above_hull_meV_per_atom": 99, "magnetic_order": "none"}, "notes_on_the_results": {"notes": ["Every transition is moved up by 0.46 eV, which makes the least direct gap 1.11 eV, as in HSE06. That is also its band gap.", "The transition across r²SCAN+rVV10's least direct gap, at Γ, is forbidden or nearly so: its Kane energy 2|p|²/m is under 0.01 eV. The first transition at that point whose mean Kane energy is 1 eV or more lies 0.71 eV higher.", "Direct absorption that is under 1 per μm, but can still matter in a thick piece, begins at the least direct gap of 1.11 eV.", "Some polarisation reaches 1 per μm at 1.32 eV, and at 1.78 eV all of them do, a spread of 0.45 eV. By axis, it is first reached at 1.32 eV across c and 1.78 eV along c.", "Up to 8 eV, the mean ε₂, smoothed by 0.1 eV, has peaks of 8.1 at 2.4 eV and 7.8 at 5.7 eV.", "Light of 589 nm lies above the direct gap, so the index there is the real part of a complex one, which we haven't tested and which can change fast with the wavelength. The mean index doesn't rise from 656 nm to 486, where it is 3.40 and 2.83, so it has no Abbe number.", "Sunlight (AM1.5G) offers 44.0 mA/cm² above the band gap of 1.11 eV, of which a film 500 nm thick on a mirror, with no reflection at its front, absorbs 31.3. With only the radiative loss of a perfect absorber with that gap, a film's efficiency would be 23.3%.", "The remaining notes are on the crystal's structure and ground state.", "At its size, the gap in r²SCAN+rVV10 is typically 20 to 40% too narrow, by our tests, and can be under half the real one."]}, "run_times": {"this_property": ["HSE06 single point, 2 runs (20 atoms, 32 k-points): 37 to 38 s each on 16 vCPUs (Intel Xeon).", "r²SCAN+rVV10 single point with independent-particle optics (20 atoms, 64 k-points, 214 bands, k·p interpolation between the k-points): 88 s on 4 vCPUs (AMD EPYC).", "r²SCAN+rVV10 single point with independent-particle optics (20 atoms, 64 k-points, 1 k-point for the optics, 71 empty bands): 39 s on 4 vCPUs (AMD EPYC).", "Together these used 28 vCPU-minutes."]}}